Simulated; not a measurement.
{"formula": "Ti3Al2", "space_group": "R-3m", "property": "a calculation that gave no result", "of": {"calculation": "magnetocrystalline anisotropy", "settings": {"functional": "r2SCAN", "self-consistent": false}}, "method": {"name": "magnetocrystalline anisotropy, for the crystal as relaxed in r²SCAN", "program": "dft"}, "notes": ["The remaining notes are on the crystal's structure and ground state.", "r²SCAN can give a metal moments that are too large, or that the real one lacks, and can choose the wrong order."], "caution": "The crystal's structure or ground state is in some doubt; see the notes after the results.", "structure": {"cell": {"a": 4.481, "c": 14.232}, "sites": [["Ti", "3a", 0, 0, 0], ["Ti", "6c", 0, 0, 0.2007], ["Al", "6c", 0, 0, 0.4058]], "relaxed_in": "r²SCAN", "starting_structure": "a calculated one from the Alexandria database"}, "ground_state": {"method": "r²SCAN", "program": "dft", "energy_above_hull_meV_per_atom": 32, "magnetic_order": "ferromagnetic"}, "notes_on_the_results": {"notes": ["The anisotropy is not settled, since the spins' response to spin–orbit coupling could not be solved.", "The remaining notes are on the crystal's structure and ground state.", "Learned potentials relaxed some other structures of this formula and put them higher, and DFT didn't calculate them, so one may still be lower."]}, "run_times": {"this_calculation": ["r²SCAN single point with force-theorem magnetic anisotropy, stopped by an error (5 atoms, 675 k-points, spin-polarised): 16 s on 16 vCPUs (AMD EPYC)."]}}